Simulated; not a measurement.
{"formula": "RuAsTe", "space_group": "P2_1/c", "property": "refractive index and optical absorption", "method": {"name": "r²SCAN by independent particles, moved to HSE06's gap, without excitons, local fields, phonons or spin–orbit coupling", "program": "dft", "known_error": "In our tests on 54 crystals with direct gaps over 1.2 eV, it missed the refractive index measured below the gap by 3% on average, while Abbe numbers were about a quarter too high, and absorption near the edge was often only half the measured."}, "notes": ["If p, d or f levels of Te form a band edge, spin–orbit coupling mixes them, which can brighten a weak or forbidden transition, though not one that parity forbids.", "The onsets share the error of HSE06's gap. In our tests on 13 compounds of Ru, Rh or Os without moments, to which it gave under 2.3 eV, HSE06's gap was always wider than the measured one, by 0.35 eV on average.", "Coordinates of k are in the reciprocal axes of the conventional cell."], "caution": "The crystal's structure or ground state is in some doubt; see the notes after the results.", "values": {"refractive_index_at_long_wavelengths": 4.01, "electronic_permittivity": 16.1, "refractive_index_at_589_nm": 5.04, "refractive_index_at_589_nm_by_polarisation": {"at 54° from c": 4.83, "along b": 5.32, "at 30° from a": 5.08}, "birefringence_at_long_wavelengths": 0.344, "birefringence_at_589_nm": 0.491, "abbe_number": null, "onset_of_direct_absorption_at_1_per_μm_eV": 1.87, "onset_above_band_gap_eV": 0.23, "onset_of_direct_absorption_at_10_per_μm_eV": 1.97, "direct_absorption_at_589_nm_per_μm": 22, "efficiency_of_an_ideal_solar_cell_0.5_μm_thick_by_direct_absorption_percent": 21.8}, "structure": {"cell": {"a": 6.396, "b": 6.327, "c": 6.439, "beta": 113.39}, "sites": [["Ru", "4e", 0.215, 0.009, 0.2056], ["As", "4e", 0.1462, 0.1436, 0.8309], ["Te", "4e", 0.344, 0.6247, 0.134]], "relaxed_in": "r²SCAN", "starting_structure": "a calculated one from the Materials Project"}, "ground_state": {"method": "r²SCAN", "program": "dft", "energy_above_hull_meV_per_atom": 0, "magnetic_order": "none"}, "notes_on_the_results": {"notes": ["Every transition is moved up by 0.48 eV, which makes the least direct gap 1.85 eV, as in HSE06. The band gap in HSE06 is 1.64 eV, and without phonons nothing is absorbed between the two.", "The transition across r²SCAN's least direct gap, at a point near k = (0.35, 0.43, −0.55), is weak: its Kane energy 2|p|²/m is 0.02 eV, as a mean over polarisations. The first transition at that point whose mean Kane energy is 1 eV or more lies 0.13 eV higher.", "The polarisations' onsets lie close together: their spread, from where one reaches 1 per μm to where all do, is 0.06 eV.", "Up to 9 eV, the mean ε₂, smoothed, has a peak of 29 at 4.0 eV.", "Light of 589 nm lies above the direct gap, so the index there is the real part of a complex one, which we haven't tested and which can change fast with the wavelength. The mean index doesn't rise from 656 nm to 486, where it is 5.16 and 4.86, so it has no Abbe number.", "Sunlight (AM1.5G) offers 24.4 mA/cm² above the band gap of 1.64 eV, of which a film 500 nm thick on a mirror, with no reflection at its front, absorbs 17.8 by direct transitions. With only the radiative loss of a perfect absorber with that gap, a film's efficiency would be 21.8%.", "The remaining notes are on the crystal's structure and ground state.", "Without spin–orbit coupling, a narrow gap in r²SCAN of a compound of Sb, Te, Hg or Tl can be too wide as well as too narrow."]}, "run_times": {"this_property": ["HSE06 single point with band energies (12 atoms, 72 k-points, bands at 6 k-points): 39 s on 16 vCPUs (AMD EPYC).", "r²SCAN single point with independent-particle optics, 2 runs (12 atoms, 72 k-points): 24 s (1 k-point for the optics, 38 empty bands) and 6.9 min (67 empty bands) on 4 vCPUs (AMD EPYC).", "Together these used 40 vCPU-minutes."]}}